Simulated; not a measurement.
{"formula": "IrPdP", "space_group": "P4/nmm", "property": "electric field gradients and quadrupole couplings", "method": {"name": "r²SCAN", "program": "dft", "known_error": "These runs use's own PAW data, which differ from the ground state's."}, "notes": ["The gradients are for atoms at rest. Vzz is the tensor's principal value of largest size. A coupling is the size of eQVzz/h, for the isotope's tabulated quadrupole moment Q (Stone, IAEA, INDC(NDS)-0833, 2021).", "Spin–orbit coupling is left out, which can move the gradients at and beside Ir. In our tests it moved some heavy elements' by next to nothing, and Bi's in Bi₂Se₃ by over half."], "caution": "Some of these results are doubtful; see the notes after them.", "structure": {"origin_choice": 2, "cell": {"a": 3.871, "c": 5.939}, "sites": [["Ir", "2a", 0.75, 0.25, 0], ["Pd", "2c", 0.25, 0.25, 0.3957], ["P", "2c", 0.25, 0.25, 0.7724]], "relaxed_in": "r²SCAN", "starting_structure": "a guess, made by putting other elements into another crystal's structure, and relaxing or resizing it with learned potentials"}, "values": {"sites": {"Ir": {"Vzz_1e21_V_per_m2": 6.03, "asymmetry": 0.0, "Vzz_axis": "along c", "isotope": "191Ir", "quadrupole_coupling_size_MHz": 119, "highest_NQR_line_MHz": 59.5}, "Pd": {"Vzz_1e21_V_per_m2": null}, "P": {"Vzz_1e21_V_per_m2": -4.51, "asymmetry": 0.0}}}, "ground_state": {"method": "r²SCAN", "program": "dft", "energy_above_hull_meV_per_atom": 18, "magnetic_order": "none"}, "notes_on_the_results": {"notes": ["In 10²¹ V/m², Vzz comes out as +0.01 (asymmetry 0.00) at Pd. That isn't given as a value, since it's what is left of large parts that cancel, on which our codes have disagreed.", "By Löwdin's projections in the DFT code, Ir's d orbitals hold 8.11 electrons, and dxy + dx²−y² − (dxz + dyz)/2 − dz² is −0.21, with z along the axis of Vzz. These counts move charge from anions to cations, so they compare only between sites with like neighbours, and to about 0.03 electron. A positive imbalance makes Vzz more positive, but uneven p orbitals, which aren't counted, often outweigh it.", "The gradient at Ir is less sure than the known error says.", "At P, a coarser mesh of k-points may change the gradient by up to a quarter, or by 0.04 × 10²¹ V/m² where it is small."]}, "run_times": {"this_property": ["r²SCAN single point with electric field gradients (6 atoms, 4,356 k-points): 63 s on 4 vCPUs (Intel Xeon).", "r²SCAN single point with electric field gradients on a coarser k-mesh as a check (6 atoms, 2,016 k-points): 36 s on 4 vCPUs (Intel Xeon).", "r²SCAN single point (6 atoms, 972 k-points): 12 s on 4 vCPUs (AMD EPYC).", "Together these used 7.4 vCPU-minutes."]}}